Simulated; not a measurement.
{"formula": "Sc3NbRu4", "space_group": "I4/mmm", "property": "Bader charges", "method": {"name": "r²SCAN, with Bader's analysis of the density", "program": "our DFT code", "known_error": "In our tests on over 100 crystals, our DFT code's and VASP's mean charges of an element differed by 0.01 e in the median, and by about 0.3 e at most, in perchlorates, where our DFT code's match a calculation with all the electrons."}, "notes": ["A Bader charge is not an oxidation state: in a salt it's usually smaller, and in an alloy it also counts how the atoms share the space.", "Our own script averages the atoms' charges, and gives any maximum of the density on a bond between two like atoms of a non-metal or metalloid to those atoms.", "Electrons between the atoms, as in an electride, count as an atom's unless the density has a maximum there."], "structure": {"cell": {"a": 4.494, "c": 12.742}, "sites": [["Sc", "2a", 0, 0, 0], ["Sc", "4e", 0, 0, 0.2487], ["Nb", "2b", 0, 0, 0.5], ["Ru", "8g", 0, 0.5, 0.1207]], "relaxed_in": "r²SCAN", "starting_structure": "a calculated one from the Alexandria database"}, "values": {"mean_charges_e": {"Sc": 1.5, "Nb": 1.12, "Ru": -1.41}, "mean_basin_volumes_Å3": {"Sc": 9.8, "Nb": 13.8, "Ru": 21.4}}, "ground_state": {"method": "r²SCAN", "program": "our DFT code", "energy_above_hull_meV_per_atom": 0, "magnetic_order": "none"}, "run_times": {"this_property": ["Our DFT code, r²SCAN single point with Bader charges (8 atoms, 800 k-points): 16 s on 4 vCPUs (AMD EPYC)."]}}